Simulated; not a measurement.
{"material": "amorphous Y₀.₆In₀.₄O₁.₅ on 4H-SiC", "family": "amorphous insulators on GaN and silicon carbide", "design": {"channel": "4H-SiC", "host": "Y", "guest": "In", "share": 0.4, "nitrogen": 0}, "what": "one periodic stack of amorphous Y₀.₆In₀.₄O₁.₅ and 4H-SiC(0001), with two interfaces", "formula": "In16Y24C120H24O72Si120", "method": "Quenched from the melt with the learned potential PET-MAD, and partly relaxed in r²SCAN with the channel's inner planes held. The barriers use this stack's line-up, HSE06 edges for the channel, and dielectric-dependent PBE0 edges for the vibrating glass. The channel is two mirrored halves, whose backs are capped with hydrogen and face each other across a gap.", "check_against_measurements": {"summary": "Barriers for holes were compared with 18 photoemission values from three groups, mostly of simple oxides on GaN. A change of insulator within one group's values was 0.63 eV off, against 1.03 eV for predicting no change, but among the metal oxides alone it was hardly better than predicting no change. Barriers for electrons failed the same check (1.6 eV off, no better than no change), and oxynitrides, the interface's own dipole and the other properties are unchecked.", "properties": {"barrier for holes": {"bar": "missed, with an error in a change of 0.63 eV, where 0.5 was allowed and predicting no change gives 1.03", "least_change_taken_as_resolved": "0.65 eV"}}, "failed": {"barrier for electrons": "an error in a change of 1.63 eV, against a bar of 0.50 and 1.60 for predicting no change"}}, "known_limit": "Against 12 measured cases on GaN and SiC, ten of this method's conduction edges were within about 0.8 eV, as often high as low. MgO's was about 3 eV too low, and that of an oxide of Al and Ti 1.5 eV too high. So a change in the barrier for electrons between insulators was no better than predicting none.", "caveats": ["By our own rule, a cell is partly crystallised if its cations' strongest Bragg peak is over half a perfect crystal's. Glassy ones have 0.15 to 0.4 of it, and some lie between.", "The hybrid's gaps of these glasses can miss those of real films by about 2 eV either way. Silica's is 9.9 eV against a measured 8.9 (Afanas'ev and Stesmans, 2000), and MgO's barriers on GaN are 2.3 eV for holes and 0.1 for electrons, against a measured 1.2 and 2.8 (Supardan and colleagues, 2019)."], "quench_ps": 13.8, "partly_crystallised": false, "strongest_bragg_peak_of_the_cations": 0.251, "barriers_ev": {"electrons": -1.207, "holes": 2.299}, "r2scan_gap_at_one_k_point_ev": 0.013, "largest_force_left_ev_angstrom": 0.109, "structure_from_learned_potential": {"lattice_angstrom": [[9.228, 5.328, 0.0], [-9.228, 5.328, 0.0], [0.0, 0.0, 47.135]], "sites_fractional": [["Si", 0.0061, 0.5053, 0.5828], ["Si", 0.1621, 0.839, 0.5823], ["Si", 0.9998, 0.0044, 0.5808], ["Si", 0.1693, 0.335, 0.5824], ["Si", 0.3353, 0.6684, 0.5813], ["Si", 0.3341, 0.1684, 0.5834], ["Si", 0.502, 0.5074, 0.5822], ["Si", 0.6741, 0.8404, 0.5807], ["Si", 0.4963, 0.9971, 0.5819], ["Si", 0.6642, 0.3282, 0.5826], ["Si", 0.8299, 0.6628, 0.5802], ["Si", 0.8321, 0.1686, 0.5825], ["C", 0.169, 0.672, 0.5688], ["C", 0.3318, 0.002, 0.5687], ["C", 0.169, 0.1691, 0.5683], ["C", 0.3336, 0.5014, 0.5682], ["C", 0.5019, 0.8335, 0.5681], ["C", 0.5014, 0.3372, 0.5696], ["C", 0.667, 0.6692, 0.5676], ["C", 0.8358, 0.0063, 0.5672], ["C", 0.6645, 0.1647, 0.5683], ["C", 0.8339, 0.4966, 0.5687], ["C", 0.9958, 0.834, 0.5678], ["C", 0.0019, 0.3359, 0.5694], ["Si", 0.167, 0.6676, 0.5285], ["Si", 0.3329, 0.0005, 0.5286], ["Si", 0.1674, 0.1672, 0.5284], ["Si", 0.3332, 0.4999, 0.5282], ["Si", 0.5002, 0.8333, 0.5282], ["Si", 0.5001, 0.334, 0.5289], ["Si", 0.6663, 0.6668, 0.5279], ["Si", 0.8337, 0.0014, 0.5278], ["Si", 0.6663, 0.1663, 0.5284], ["Si", 0.8334, 0.4987, 0.5285], ["Si", 0.9994, 0.8336, 0.528], ["Si", 0.0002, 0.3337, 0.5288], ["C", 0.1667, 0.5, 0.5147], ["C", 0.3333, 0.8333, 0.5147], ["C", 0.1667, 1.0, 0.5147], ["C", 0.3333, 0.3333, 0.5147], ["C", 0.5, 0.6667, 0.5147], ["C", 0.5, 0.1667, 0.5147], ["C", 0.6667, 0.5, 0.5147], ["C", 0.8333, 0.8333, 0.5147], ["C", 0.6667, 1.0, 0.5147], ["C", 0.8333, 0.3333, 0.5147], ["C", 0.0, 0.6667, 0.5147], ["C", 0.0, 0.1667, 0.5147], ["Si", 0.1667, 0.5, 0.4746], ["Si", 0.3333, 0.8333, 0.4746], ["Si", 0.1667, 1.0, 0.4746], ["Si", 0.3333, 0.3333, 0.4746], ["Si", 0.5, 0.6667, 0.4746], ["Si", 0.5, 0.1667, 0.4746], ["Si", 0.6667, 0.5, 0.4746], ["Si", 0.8333, 0.8333, 0.4746], ["Si", 0.6667, 1.0, 0.4746], ["Si", 0.8333, 0.3333, 0.4746], ["Si", 0.0, 0.6667, 0.4746], ["Si", 0.0, 0.1667, 0.4746], ["C", 0.1667, 0.6667, 0.4612], ["C", 0.3333, 0.0, 0.4612], ["C", 0.1667, 0.1667, 0.4612], ["C", 0.3333, 0.5, 0.4612], ["C", 0.5, 0.8333, 0.4612], ["C", 0.5, 0.3333, 0.4612], ["C", 0.6667, 0.6667, 0.4612], ["C", 0.8333, 0.0, 0.4612], ["C", 0.6667, 0.1667, 0.4612], ["C", 0.8333, 0.5, 0.4612], ["C", 0.0, 0.8333, 0.4612], ["C", 0.0, 0.3333, 0.4612], ["Si", 0.1667, 0.6667, 0.4211], ["Si", 0.3333, 0.0, 0.4211], ["Si", 0.1667, 0.1667, 0.4211], ["Si", 0.3333, 0.5, 0.4211], ["Si", 0.5, 0.8333, 0.4211], ["Si", 0.5, 0.3333, 0.4211], ["Si", 0.6667, 0.6667, 0.4211], ["Si", 0.8333, 0.0, 0.4211], ["Si", 0.6667, 0.1667, 0.4211], ["Si", 0.8333, 0.5, 0.4211], ["Si", 0.0, 0.8333, 0.4211], ["Si", 0.0, 0.3333, 0.4211], ["C", 1.0, 0.5, 0.4079], ["C", 0.1667, 0.8333, 0.4079], ["C", 0.0, 0.0, 0.4079], ["C", 0.1667, 0.3333, 0.4079], ["C", 0.3333, 0.6667, 0.4079], ["C", 0.3333, 0.1667, 0.4079], ["C", 0.5, 0.5, 0.4079], ["C", 0.6667, 0.8333, 0.4079], ["C", 0.5, 1.0, 0.4079], ["C", 0.6667, 0.3333, 0.4079], ["C", 0.8333, 0.6667, 0.4079], ["C", 0.8333, 0.1667, 0.4079], ["Si", 1.0, 0.5, 0.3677], ["Si", 0.1667, 0.8333, 0.3677], ["Si", 0.0, 0.0, 0.3677], ["Si", 0.1667, 0.3333, 0.3677], ["Si", 0.3333, 0.6667, 0.3677], ["Si", 0.3333, 0.1667, 0.3677], ["Si", 0.5, 0.5, 0.3677], ["Si", 0.6667, 0.8333, 0.3677], ["Si", 0.5, 1.0, 0.3677], ["Si", 0.6667, 0.3333, 0.3677], ["Si", 0.8333, 0.6667, 0.3677], ["Si", 0.8333, 0.1667, 0.3677], ["C", 0.1667, 0.6667, 0.3543], ["C", 0.3333, 0.0, 0.3543], ["C", 0.1667, 0.1667, 0.3543], ["C", 0.3333, 0.5, 0.3543], ["C", 0.5, 0.8333, 0.3543], ["C", 0.5, 0.3333, 0.3543], ["C", 0.6667, 0.6667, 0.3543], ["C", 0.8333, 0.0, 0.3543], ["C", 0.6667, 0.1667, 0.3543], ["C", 0.8333, 0.5, 0.3543], ["C", 0.0, 0.8333, 0.3543], ["C", 0.0, 0.3333, 0.3543], ["H", 0.1667, 0.6667, 0.3316], ["H", 0.3333, 0.0, 0.3316], ["H", 0.1667, 0.1667, 0.3316], ["H", 0.3333, 0.5, 0.3316], ["H", 0.5, 0.8333, 0.3316], ["H", 0.5, 0.3333, 0.3316], ["H", 0.6667, 0.6667, 0.3316], ["H", 0.8333, 0.0, 0.3316], ["H", 0.6667, 0.1667, 0.3316], ["H", 0.8333, 0.5, 0.3316], ["H", 0.0, 0.8333, 0.3316], ["H", 0.0, 0.3333, 0.3316], ["Si", 0.9999, 0.4964, 0.9997], ["Si", 0.1648, 0.8302, 0.9985], ["Si", 0.0066, 0.0063, 0.0004], ["Si", 0.1726, 0.3384, 0.9995], ["Si", 0.3323, 0.6698, 0.9998], ["Si", 0.3366, 0.1692, 0.9974], ["Si", 0.5028, 0.5037, 0.0001], ["Si", 0.6694, 0.8356, 0.9998], ["Si", 0.5048, 0.0033, 0.9984], ["Si", 0.6688, 0.337, 0.9991], ["Si", 0.8357, 0.6705, 0.9994], ["Si", 0.8386, 0.1681, 0.9992], ["C", 0.165, 0.6661, 0.0136], ["C", 0.3346, 0.0002, 0.0119], ["C", 0.1729, 0.171, 0.0134], ["C", 0.3369, 0.5048, 0.0138], ["C", 0.5026, 0.8368, 0.0132], ["C", 0.5012, 0.3349, 0.0129], ["C", 0.6693, 0.6693, 0.0138], ["C", 0.836, 0.0013, 0.0136], ["C", 0.6701, 0.1695, 0.0128], ["C", 0.8344, 0.5024, 0.0133], ["C", 0.0025, 0.836, 0.0134], ["C", 0.0028, 0.3328, 0.0138], ["Si", 0.1662, 0.6666, 0.0531], ["Si", 0.3334, 0.0, 0.0522], ["Si", 0.1683, 0.1676, 0.0529], ["Si", 0.3338, 0.5008, 0.0531], ["Si", 0.5004, 0.8342, 0.0529], ["Si", 0.4998, 0.3332, 0.0528], ["Si", 0.6672, 0.6671, 0.0532], ["Si", 0.8337, 0.0003, 0.0531], ["Si", 0.6672, 0.1671, 0.0527], ["Si", 0.8333, 0.5004, 0.0529], ["Si", 0.0006, 0.8336, 0.053], ["Si", 0.0005, 0.333, 0.0531], ["C", 0.1667, 0.5, 0.0667], ["C", 0.3333, 0.8333, 0.0667], ["C", 0.1667, 1.0, 0.0667], ["C", 0.3333, 0.3333, 0.0667], ["C", 0.5, 0.6667, 0.0667], ["C", 0.5, 0.1667, 0.0667], ["C", 0.6667, 0.5, 0.0667], ["C", 0.8333, 0.8333, 0.0667], ["C", 0.6667, 1.0, 0.0667], ["C", 0.8333, 0.3333, 0.0667], ["C", 0.0, 0.6667, 0.0667], ["C", 0.0, 0.1667, 0.0667], ["Si", 0.1667, 0.5, 0.1068], ["Si", 0.3333, 0.8333, 0.1068], ["Si", 0.1667, 1.0, 0.1068], ["Si", 0.3333, 0.3333, 0.1068], ["Si", 0.5, 0.6667, 0.1068], ["Si", 0.5, 0.1667, 0.1068], ["Si", 0.6667, 0.5, 0.1068], ["Si", 0.8333, 0.8333, 0.1068], ["Si", 0.6667, 1.0, 0.1068], ["Si", 0.8333, 0.3333, 0.1068], ["Si", 0.0, 0.6667, 0.1068], ["Si", 0.0, 0.1667, 0.1068], ["C", 0.1667, 0.6667, 0.1202], ["C", 0.3333, 0.0, 0.1202], ["C", 0.1667, 0.1667, 0.1202], ["C", 0.3333, 0.5, 0.1202], ["C", 0.5, 0.8333, 0.1202], ["C", 0.5, 0.3333, 0.1202], ["C", 0.6667, 0.6667, 0.1202], ["C", 0.8333, 0.0, 0.1202], ["C", 0.6667, 0.1667, 0.1202], ["C", 0.8333, 0.5, 0.1202], ["C", 0.0, 0.8333, 0.1202], ["C", 0.0, 0.3333, 0.1202], ["Si", 0.1667, 0.6667, 0.1603], ["Si", 0.3333, 0.0, 0.1603], ["Si", 0.1667, 0.1667, 0.1603], ["Si", 0.3333, 0.5, 0.1603], ["Si", 0.5, 0.8333, 0.1603], ["Si", 0.5, 0.3333, 0.1603], ["Si", 0.6667, 0.6667, 0.1603], ["Si", 0.8333, 0.0, 0.1603], ["Si", 0.6667, 0.1667, 0.1603], ["Si", 0.8333, 0.5, 0.1603], ["Si", 0.0, 0.8333, 0.1603], ["Si", 0.0, 0.3333, 0.1603], ["C", 1.0, 0.5, 0.1735], ["C", 0.1667, 0.8333, 0.1735], ["C", 0.0, 0.0, 0.1735], ["C", 0.1667, 0.3333, 0.1735], ["C", 0.3333, 0.6667, 0.1735], ["C", 0.3333, 0.1667, 0.1735], ["C", 0.5, 0.5, 0.1735], ["C", 0.6667, 0.8333, 0.1735], ["C", 0.5, 1.0, 0.1735], ["C", 0.6667, 0.3333, 0.1735], ["C", 0.8333, 0.6667, 0.1735], ["C", 0.8333, 0.1667, 0.1735], ["Si", 1.0, 0.5, 0.2137], ["Si", 0.1667, 0.8333, 0.2137], ["Si", 0.0, 0.0, 0.2137], ["Si", 0.1667, 0.3333, 0.2137], ["Si", 0.3333, 0.6667, 0.2137], ["Si", 0.3333, 0.1667, 0.2137], ["Si", 0.5, 0.5, 0.2137], ["Si", 0.6667, 0.8333, 0.2137], ["Si", 0.5, 1.0, 0.2137], ["Si", 0.6667, 0.3333, 0.2137], ["Si", 0.8333, 0.6667, 0.2137], ["Si", 0.8333, 0.1667, 0.2137], ["C", 0.1667, 0.6667, 0.2271], ["C", 0.3333, 0.0, 0.2271], ["C", 0.1667, 0.1667, 0.2271], ["C", 0.3333, 0.5, 0.2271], ["C", 0.5, 0.8333, 0.2271], ["C", 0.5, 0.3333, 0.2271], ["C", 0.6667, 0.6667, 0.2271], ["C", 0.8333, 0.0, 0.2271], ["C", 0.6667, 0.1667, 0.2271], ["C", 0.8333, 0.5, 0.2271], ["C", 0.0, 0.8333, 0.2271], ["C", 0.0, 0.3333, 0.2271], ["H", 0.1667, 0.6667, 0.2498], ["H", 0.3333, 0.0, 0.2498], ["H", 0.1667, 0.1667, 0.2498], ["H", 0.3333, 0.5, 0.2498], ["H", 0.5, 0.8333, 0.2498], ["H", 0.5, 0.3333, 0.2498], ["H", 0.6667, 0.6667, 0.2498], ["H", 0.8333, 0.0, 0.2498], ["H", 0.6667, 0.1667, 0.2498], ["H", 0.8333, 0.5, 0.2498], ["H", 0.0, 0.8333, 0.2498], ["H", 0.0, 0.3333, 0.2498], ["Y", 0.8598, 0.8624, 0.937], ["Y", 0.2345, 0.4767, 0.8215], ["O", 0.6638, 0.3123, 0.6177], ["O", 0.4549, 0.8446, 0.6659], ["Y", 0.4825, 0.6669, 0.939], ["O", 0.5, 0.5258, 0.6173], ["O", 0.5493, 0.8748, 0.7527], ["O", 0.4494, 0.6734, 0.8027], ["Y", 0.8957, 0.3636, 0.866], ["Y", 0.6408, 0.1039, 0.6486], ["Y", 0.6811, 0.7677, 0.8192], ["O", 0.912, 0.8549, 0.8423], ["Y", 0.7989, 0.9528, 0.752], ["In", 0.114, 0.8564, 0.7468], ["In", 0.829, 0.4834, 0.6388], ["O", 0.0133, 0.0169, 0.9664], ["O", 0.9581, 0.6678, 0.6651], ["O", 0.0466, 0.5572, 0.894], ["Y", 0.401, 0.8457, 0.7117], ["O", 0.707, 0.4722, 0.7176], ["O", 0.0343, 0.0061, 0.6725], ["O", 0.6702, 0.83, 0.9653], ["O", 0.612, 0.5682, 0.8473], ["O", 0.2114, 0.1596, 0.8149], ["In", 0.9504, 0.5536, 0.7006], ["O", 0.6813, 0.7439, 0.9066], ["O", 0.4286, 0.4897, 0.9086], ["O", 0.8082, 0.9936, 0.798], ["O", 0.1979, 0.8855, 0.7875], ["O", 0.5132, 0.0122, 0.9635], ["O", 0.6667, 0.3397, 0.9647], ["O", 0.6249, 0.856, 0.8559], ["Y", 0.5765, 0.0212, 0.8666], ["O", 0.8296, 0.1688, 0.6174], ["O", 0.0374, 0.0045, 0.7425], ["O", 0.0279, 0.2959, 0.8398], ["O", 0.4903, 0.9858, 0.616], ["O", 0.5103, 0.5126, 0.9657], ["O", 0.9898, 0.4834, 0.9661], ["In", 0.2115, 0.4711, 0.6982], ["O", 0.6916, 0.7381, 0.6675], ["Y", 0.6745, 0.1506, 0.7914], ["In", 0.5341, 0.2728, 0.7028], ["In", 0.3472, 0.7934, 0.7894], ["O", 0.8088, 0.6685, 0.797], ["O", 0.4224, 0.603, 0.7102], ["O", 0.4891, 0.2131, 0.7955], ["Y", 0.2129, 0.7325, 0.6439], ["O", 0.3551, 0.2408, 0.7273], ["O", 0.02, 0.5219, 0.6179], ["Y", 0.6999, 0.1948, 0.9352], ["Y", 0.5246, 0.3728, 0.9308], ["O", 0.479, 0.9679, 0.8163], ["O", 0.224, 0.4093, 0.7745], ["In", 0.0611, 0.2165, 0.9338], ["O", 0.4, 0.8655, 0.9012], ["O", 0.9837, 0.7982, 0.9104], ["O", 0.1831, 0.6441, 0.688], ["In", 0.748, 0.5561, 0.7588], ["Y", 0.3307, 0.2684, 0.7731], ["In", 0.359, 0.3424, 0.6412], ["Y", 0.9659, 0.6099, 0.9344], ["O", 0.8692, 0.544, 0.8462], ["O", 0.7982, 0.357, 0.6758], ["O", 0.5304, 0.4724, 0.7767], ["O", 0.7629, 0.1696, 0.8921], ["O", 0.9718, 0.636, 0.7432], ["O", 0.8163, 0.645, 0.6146], ["Y", 0.3333, 0.9802, 0.9357], ["O", 0.8007, 0.3995, 0.7825], ["O", 0.0114, 0.3996, 0.7188], ["O", 0.1577, 0.8205, 0.9641], ["O", 0.3465, 0.17, 0.9629], ["O", 0.6963, 0.8526, 0.615], ["O", 0.1754, 0.3337, 0.6174], ["Y", 0.454, 0.6224, 0.7574], ["O", 0.8398, 0.1641, 0.9649], ["O", 0.4993, 0.1674, 0.9137], ["O", 0.9948, 0.0105, 0.6152], ["In", 0.326, 0.0431, 0.8198], ["O", 0.1992, 0.2999, 0.6761], ["Y", 0.9032, 0.825, 0.6452], ["O", 0.2081, 0.8687, 0.8484], ["In", 0.8039, 0.2107, 0.7082], ["O", 0.1343, 0.6002, 0.8062], ["O", 0.3333, 0.6805, 0.966], ["O", 0.3093, 0.5997, 0.8598], ["In", 0.5072, 0.6427, 0.8755], ["O", 0.3367, 0.6672, 0.6165], ["In", 0.5292, 0.729, 0.6412], ["Y", 0.0004, 0.1674, 0.6464], ["O", 0.3384, 0.1732, 0.6179], ["O", 0.8087, 0.1644, 0.7507], ["In", 0.1717, 0.0941, 0.7046], ["O", 0.2601, 0.6812, 0.7503], ["O", 0.5691, 0.1024, 0.6999], ["O", 0.697, 0.2339, 0.8367], ["O", 0.1877, 0.3507, 0.966], ["In", 0.2266, 0.7238, 0.8761], ["Y", 0.9903, 0.0802, 0.8288], ["Y", 0.8148, 0.6657, 0.8795], ["O", 0.6938, 0.7139, 0.7399], ["In", 0.6142, 0.5967, 0.6995], ["O", 0.2514, 0.9386, 0.713], ["Y", 0.6688, 0.4281, 0.8185], ["Y", 0.0144, 0.7296, 0.8198], ["O", 0.7523, 0.48, 0.9102], ["Y", 0.0426, 0.4769, 0.7647], ["O", 0.8133, 0.0955, 0.6747], ["O", 0.1443, 0.8429, 0.6165], ["O", 0.515, 0.4028, 0.6729], ["O", 0.842, 0.6822, 0.965]]}, "structure_after_r2scan": {"lattice_angstrom": [[9.228, 5.328, 0.0], [-9.228, 5.328, 0.0], [0.0, 0.0, 47.135]], "sites_fractional": [["Si", 0.0031, 0.5024, 0.5825], ["Si", 0.1626, 0.8362, 0.5823], ["Si", 0.9981, 0.0006, 0.5812], ["Si", 0.1668, 0.3322, 0.5819], ["Si", 0.3319, 0.6655, 0.5809], ["Si", 0.3326, 0.166, 0.5832], ["Si", 0.4996, 0.5048, 0.5822], ["Si", 0.6716, 0.8371, 0.5811], ["Si", 0.4965, 0.9955, 0.5818], ["Si", 0.6627, 0.3272, 0.5819], ["Si", 0.8295, 0.6623, 0.5801], ["Si", 0.8312, 0.1671, 0.5819], ["C", 0.1662, 0.6688, 0.5685], ["C", 0.3314, 0.9998, 0.5686], ["C", 0.1664, 0.1657, 0.5683], ["C", 0.3314, 0.4988, 0.568], ["C", 0.5, 0.8309, 0.5681], ["C", 0.4992, 0.335, 0.5694], ["C", 0.6653, 0.667, 0.5677], ["C", 0.8336, 0.003, 0.5675], ["C", 0.6634, 0.1632, 0.568], ["C", 0.832, 0.4952, 0.5685], ["C", 0.9957, 0.832, 0.5679], ["C", 1.0, 0.3339, 0.569], ["Si", 0.1667, 0.6673, 0.5284], ["Si", 0.3331, 0.0004, 0.5286], ["Si", 0.167, 0.1666, 0.5284], ["Si", 0.3332, 0.4998, 0.5282], ["Si", 0.5003, 0.8331, 0.5282], ["Si", 0.5, 0.3339, 0.5288], ["Si", 0.6662, 0.6668, 0.528], ["Si", 0.8336, 0.0009, 0.528], ["Si", 0.6663, 0.1662, 0.5282], ["Si", 0.8334, 0.4988, 0.5283], ["Si", 0.9997, 0.8336, 0.5281], ["Si", 0.0003, 0.3337, 0.5286], ["C", 0.1667, 0.5, 0.5147], ["C", 0.3333, 0.8333, 0.5147], ["C", 0.1667, 1.0, 0.5147], ["C", 0.3333, 0.3333, 0.5147], ["C", 0.5, 0.6667, 0.5147], ["C", 0.5, 0.1667, 0.5147], ["C", 0.6667, 0.5, 0.5147], ["C", 0.8333, 0.8333, 0.5147], ["C", 0.6667, 1.0, 0.5147], ["C", 0.8333, 0.3333, 0.5147], ["C", 0.0, 0.6667, 0.5147], ["C", 0.0, 0.1667, 0.5147], ["Si", 0.1667, 0.5, 0.4746], ["Si", 0.3333, 0.8333, 0.4746], ["Si", 0.1667, 1.0, 0.4746], ["Si", 0.3333, 0.3333, 0.4746], ["Si", 0.5, 0.6667, 0.4746], ["Si", 0.5, 0.1667, 0.4746], ["Si", 0.6667, 0.5, 0.4746], ["Si", 0.8333, 0.8333, 0.4746], ["Si", 0.6667, 1.0, 0.4746], ["Si", 0.8333, 0.3333, 0.4746], ["Si", 0.0, 0.6667, 0.4746], ["Si", 0.0, 0.1667, 0.4746], ["C", 0.1667, 0.6667, 0.4612], ["C", 0.3333, 0.0, 0.4612], ["C", 0.1667, 0.1667, 0.4612], ["C", 0.3333, 0.5, 0.4612], ["C", 0.5, 0.8333, 0.4612], ["C", 0.5, 0.3333, 0.4612], ["C", 0.6667, 0.6667, 0.4612], ["C", 0.8333, 0.0, 0.4612], ["C", 0.6667, 0.1667, 0.4612], ["C", 0.8333, 0.5, 0.4612], ["C", 0.0, 0.8333, 0.4612], ["C", 0.0, 0.3333, 0.4612], ["Si", 0.1667, 0.6667, 0.4211], ["Si", 0.3333, 0.0, 0.4211], ["Si", 0.1667, 0.1667, 0.4211], ["Si", 0.3333, 0.5, 0.4211], ["Si", 0.5, 0.8333, 0.4211], ["Si", 0.5, 0.3333, 0.4211], ["Si", 0.6667, 0.6667, 0.4211], ["Si", 0.8333, 0.0, 0.4211], ["Si", 0.6667, 0.1667, 0.4211], ["Si", 0.8333, 0.5, 0.4211], ["Si", 0.0, 0.8333, 0.4211], ["Si", 0.0, 0.3333, 0.4211], ["C", 1.0, 0.5, 0.4079], ["C", 0.1667, 0.8333, 0.4079], ["C", 0.0, 0.0, 0.4079], ["C", 0.1667, 0.3333, 0.4079], ["C", 0.3333, 0.6667, 0.4079], ["C", 0.3333, 0.1667, 0.4079], ["C", 0.5, 0.5, 0.4079], ["C", 0.6667, 0.8333, 0.4079], ["C", 0.5, 1.0, 0.4079], ["C", 0.6667, 0.3333, 0.4079], ["C", 0.8333, 0.6667, 0.4079], ["C", 0.8333, 0.1667, 0.4079], ["Si", 1.0, 0.5, 0.3677], ["Si", 0.1667, 0.8333, 0.3677], ["Si", 0.0, 0.0, 0.3677], ["Si", 0.1667, 0.3333, 0.3677], ["Si", 0.3333, 0.6667, 0.3677], ["Si", 0.3333, 0.1667, 0.3677], ["Si", 0.5, 0.5, 0.3677], ["Si", 0.6667, 0.8333, 0.3677], ["Si", 0.5, 1.0, 0.3677], ["Si", 0.6667, 0.3333, 0.3677], ["Si", 0.8333, 0.6667, 0.3677], ["Si", 0.8333, 0.1667, 0.3677], ["C", 0.1667, 0.6667, 0.3543], ["C", 0.3333, 0.0, 0.3543], ["C", 0.1667, 0.1667, 0.3543], ["C", 0.3333, 0.5, 0.3543], ["C", 0.5, 0.8333, 0.3543], ["C", 0.5, 0.3333, 0.3543], ["C", 0.6667, 0.6667, 0.3543], ["C", 0.8333, 0.0, 0.3543], ["C", 0.6667, 0.1667, 0.3543], ["C", 0.8333, 0.5, 0.3543], ["C", 0.0, 0.8333, 0.3543], ["C", 0.0, 0.3333, 0.3543], ["H", 0.1667, 0.6667, 0.3316], ["H", 0.3333, 0.0, 0.3316], ["H", 0.1667, 0.1667, 0.3316], ["H", 0.3333, 0.5, 0.3316], ["H", 0.5, 0.8333, 0.3316], ["H", 0.5, 0.3333, 0.3316], ["H", 0.6667, 0.6667, 0.3316], ["H", 0.8333, 0.0, 0.3316], ["H", 0.6667, 0.1667, 0.3316], ["H", 0.8333, 0.5, 0.3316], ["H", 0.0, 0.8333, 0.3316], ["H", 0.0, 0.3333, 0.3316], ["Si", 0.9991, 0.4944, 0.9998], ["Si", 0.1624, 0.828, 0.9984], ["Si", 0.0035, 0.004, 1.0], ["Si", 0.1732, 0.3387, 0.9999], ["Si", 0.3314, 0.6707, 0.9997], ["Si", 0.3352, 0.1661, 0.9974], ["Si", 0.502, 0.5009, 0.0005], ["Si", 0.6663, 0.8321, 0.9996], ["Si", 0.5058, 0.0026, 0.9988], ["Si", 0.6669, 0.3356, 0.9996], ["Si", 0.8339, 0.6673, 0.9997], ["Si", 0.8371, 0.167, 0.9996], ["C", 0.163, 0.6639, 0.0135], ["C", 0.3331, 0.9972, 0.0115], ["C", 0.1704, 0.1683, 0.0128], ["C", 0.3364, 0.5046, 0.0135], ["C", 0.5013, 0.8351, 0.0132], ["C", 0.4984, 0.3316, 0.013], ["C", 0.6677, 0.6666, 0.0137], ["C", 0.8333, 0.9987, 0.0131], ["C", 0.6696, 0.1686, 0.0128], ["C", 0.8333, 0.5, 0.0133], ["C", 0.0003, 0.8344, 0.013], ["C", 0.0021, 0.3305, 0.0138], ["Si", 0.1662, 0.6666, 0.0531], ["Si", 0.3334, 0.9997, 0.0523], ["Si", 0.1681, 0.1674, 0.0529], ["Si", 0.334, 0.5012, 0.0532], ["Si", 0.5006, 0.8342, 0.053], ["Si", 0.4996, 0.3329, 0.053], ["Si", 0.6673, 0.6671, 0.0533], ["Si", 0.8334, 0.0, 0.0531], ["Si", 0.6676, 0.1673, 0.0529], ["Si", 0.8336, 0.5005, 0.0531], ["Si", 0.0005, 0.8339, 0.053], ["Si", 0.0007, 0.3331, 0.0533], ["C", 0.1667, 0.5, 0.0667], ["C", 0.3333, 0.8333, 0.0667], ["C", 0.1667, 1.0, 0.0667], ["C", 0.3333, 0.3333, 0.0667], ["C", 0.5, 0.6667, 0.0667], ["C", 0.5, 0.1667, 0.0667], ["C", 0.6667, 0.5, 0.0667], ["C", 0.8333, 0.8333, 0.0667], ["C", 0.6667, 1.0, 0.0667], ["C", 0.8333, 0.3333, 0.0667], ["C", 0.0, 0.6667, 0.0667], ["C", 0.0, 0.1667, 0.0667], ["Si", 0.1667, 0.5, 0.1068], ["Si", 0.3333, 0.8333, 0.1068], ["Si", 0.1667, 1.0, 0.1068], ["Si", 0.3333, 0.3333, 0.1068], ["Si", 0.5, 0.6667, 0.1068], ["Si", 0.5, 0.1667, 0.1068], ["Si", 0.6667, 0.5, 0.1068], ["Si", 0.8333, 0.8333, 0.1068], ["Si", 0.6667, 1.0, 0.1068], ["Si", 0.8333, 0.3333, 0.1068], ["Si", 0.0, 0.6667, 0.1068], ["Si", 0.0, 0.1667, 0.1068], ["C", 0.1667, 0.6667, 0.1202], ["C", 0.3333, 0.0, 0.1202], ["C", 0.1667, 0.1667, 0.1202], ["C", 0.3333, 0.5, 0.1202], ["C", 0.5, 0.8333, 0.1202], ["C", 0.5, 0.3333, 0.1202], ["C", 0.6667, 0.6667, 0.1202], ["C", 0.8333, 0.0, 0.1202], ["C", 0.6667, 0.1667, 0.1202], ["C", 0.8333, 0.5, 0.1202], ["C", 0.0, 0.8333, 0.1202], ["C", 0.0, 0.3333, 0.1202], ["Si", 0.1667, 0.6667, 0.1603], ["Si", 0.3333, 0.0, 0.1603], ["Si", 0.1667, 0.1667, 0.1603], ["Si", 0.3333, 0.5, 0.1603], ["Si", 0.5, 0.8333, 0.1603], ["Si", 0.5, 0.3333, 0.1603], ["Si", 0.6667, 0.6667, 0.1603], ["Si", 0.8333, 0.0, 0.1603], ["Si", 0.6667, 0.1667, 0.1603], ["Si", 0.8333, 0.5, 0.1603], ["Si", 0.0, 0.8333, 0.1603], ["Si", 0.0, 0.3333, 0.1603], ["C", 1.0, 0.5, 0.1735], ["C", 0.1667, 0.8333, 0.1735], ["C", 0.0, 0.0, 0.1735], ["C", 0.1667, 0.3333, 0.1735], ["C", 0.3333, 0.6667, 0.1735], ["C", 0.3333, 0.1667, 0.1735], ["C", 0.5, 0.5, 0.1735], ["C", 0.6667, 0.8333, 0.1735], ["C", 0.5, 1.0, 0.1735], ["C", 0.6667, 0.3333, 0.1735], ["C", 0.8333, 0.6667, 0.1735], ["C", 0.8333, 0.1667, 0.1735], ["Si", 1.0, 0.5, 0.2137], ["Si", 0.1667, 0.8333, 0.2137], ["Si", 0.0, 0.0, 0.2137], ["Si", 0.1667, 0.3333, 0.2137], ["Si", 0.3333, 0.6667, 0.2137], ["Si", 0.3333, 0.1667, 0.2137], ["Si", 0.5, 0.5, 0.2137], ["Si", 0.6667, 0.8333, 0.2137], ["Si", 0.5, 1.0, 0.2137], ["Si", 0.6667, 0.3333, 0.2137], ["Si", 0.8333, 0.6667, 0.2137], ["Si", 0.8333, 0.1667, 0.2137], ["C", 0.1667, 0.6667, 0.2271], ["C", 0.3333, 0.0, 0.2271], ["C", 0.1667, 0.1667, 0.2271], ["C", 0.3333, 0.5, 0.2271], ["C", 0.5, 0.8333, 0.2271], ["C", 0.5, 0.3333, 0.2271], ["C", 0.6667, 0.6667, 0.2271], ["C", 0.8333, 0.0, 0.2271], ["C", 0.6667, 0.1667, 0.2271], ["C", 0.8333, 0.5, 0.2271], ["C", 0.0, 0.8333, 0.2271], ["C", 0.0, 0.3333, 0.2271], ["H", 0.1667, 0.6667, 0.2498], ["H", 0.3333, 0.0, 0.2498], ["H", 0.1667, 0.1667, 0.2498], ["H", 0.3333, 0.5, 0.2498], ["H", 0.5, 0.8333, 0.2498], ["H", 0.5, 0.3333, 0.2498], ["H", 0.6667, 0.6667, 0.2498], ["H", 0.8333, 0.0, 0.2498], ["H", 0.6667, 0.1667, 0.2498], ["H", 0.8333, 0.5, 0.2498], ["H", 0.0, 0.8333, 0.2498], ["H", 0.0, 0.3333, 0.2498], ["Y", 0.8457, 0.8424, 0.9373], ["Y", 0.2155, 0.4541, 0.8223], ["O", 0.6614, 0.3109, 0.617], ["O", 0.4231, 0.8151, 0.667], ["Y", 0.4698, 0.6488, 0.9399], ["O", 0.4948, 0.5207, 0.6173], ["O", 0.5222, 0.8473, 0.7545], ["O", 0.4312, 0.6462, 0.8031], ["Y", 0.8838, 0.3443, 0.8666], ["Y", 0.6442, 0.1171, 0.6469], ["Y", 0.6625, 0.7411, 0.8205], ["O", 0.8897, 0.8243, 0.8429], ["Y", 0.7771, 0.9248, 0.7537], ["In", 0.0916, 0.8266, 0.7483], ["In", 0.8229, 0.4822, 0.6386], ["O", 0.0044, 0.0125, 0.9652], ["O", 0.935, 0.6585, 0.6669], ["O", 0.0331, 0.5384, 0.8946], ["Y", 0.3786, 0.8191, 0.7122], ["O", 0.6862, 0.4475, 0.7178], ["O", 0.0218, 0.9962, 0.6728], ["O", 0.6618, 0.8204, 0.9649], ["O", 0.5913, 0.5406, 0.8482], ["O", 0.184, 0.1247, 0.8154], ["In", 0.9287, 0.5321, 0.701], ["O", 0.6661, 0.7178, 0.9073], ["O", 0.4101, 0.4676, 0.9093], ["O", 0.79, 0.9679, 0.7995], ["O", 0.1819, 0.8588, 0.7881], ["O", 0.5198, 0.0138, 0.9638], ["O", 0.6608, 0.3361, 0.9651], ["O", 0.61, 0.8338, 0.8568], ["Y", 0.5677, 0.0028, 0.8687], ["O", 0.8291, 0.169, 0.6167], ["O", 0.0115, 0.9715, 0.7434], ["O", 0.0107, 0.273, 0.8402], ["O", 0.4954, 0.9845, 0.6159], ["O", 0.506, 0.5032, 0.9659], ["O", 0.9874, 0.4746, 0.9661], ["In", 0.1897, 0.4516, 0.699], ["O", 0.6682, 0.7224, 0.6686], ["Y", 0.6543, 0.1231, 0.7928], ["In", 0.5095, 0.2502, 0.704], ["In", 0.3346, 0.7711, 0.7893], ["O", 0.7873, 0.6404, 0.7976], ["O", 0.4015, 0.5818, 0.7109], ["O", 0.4673, 0.1866, 0.7975], ["Y", 0.1967, 0.7151, 0.6446], ["O", 0.3292, 0.2151, 0.7281], ["O", 0.0122, 0.5155, 0.6177], ["Y", 0.6992, 0.2017, 0.935], ["Y", 0.5069, 0.3532, 0.932], ["O", 0.4605, 0.9428, 0.8174], ["O", 0.2037, 0.3811, 0.7754], ["In", 0.0363, 0.2041, 0.9401], ["O", 0.3904, 0.8472, 0.9015], ["O", 0.9648, 0.7779, 0.9096], ["O", 0.1558, 0.6204, 0.6887], ["In", 0.7255, 0.5284, 0.7593], ["Y", 0.3071, 0.2384, 0.7744], ["In", 0.3502, 0.3365, 0.6408], ["Y", 0.9591, 0.5991, 0.935], ["O", 0.8502, 0.5176, 0.8466], ["O", 0.7932, 0.3443, 0.6742], ["O", 0.5071, 0.4409, 0.7762], ["O", 0.7583, 0.1513, 0.8932], ["O", 0.9488, 0.6082, 0.7441], ["O", 0.8171, 0.6463, 0.6144], ["Y", 0.3366, 0.9646, 0.9372], ["O", 0.7762, 0.3687, 0.7828], ["O", 0.9888, 0.3732, 0.7198], ["O", 0.1498, 0.8148, 0.9638], ["O", 0.3425, 0.162, 0.9626], ["O", 0.6899, 0.8443, 0.6157], ["O", 0.1689, 0.3272, 0.6168], ["Y", 0.4289, 0.59, 0.7581], ["O", 0.8412, 0.1645, 0.9646], ["O", 0.4932, 0.1516, 0.9131], ["O", 0.9887, 0.0009, 0.6156], ["In", 0.3043, 0.0141, 0.8212], ["O", 0.1885, 0.2951, 0.6745], ["Y", 0.8775, 0.8154, 0.6463], ["O", 0.1857, 0.8407, 0.8493], ["In", 0.7846, 0.1859, 0.7082], ["O", 0.1133, 0.5736, 0.8066], ["O", 0.3303, 0.6839, 0.9657], ["O", 0.2936, 0.5798, 0.8601], ["In", 0.49, 0.6195, 0.8764], ["O", 0.3275, 0.6619, 0.6159], ["In", 0.5155, 0.7237, 0.641], ["Y", 0.9945, 0.1613, 0.6459], ["O", 0.3349, 0.1689, 0.6175], ["O", 0.7821, 0.1308, 0.7506], ["In", 0.1484, 0.0622, 0.7062], ["O", 0.2373, 0.6506, 0.7508], ["O", 0.5534, 0.0872, 0.6992], ["O", 0.6813, 0.2092, 0.8379], ["O", 0.1901, 0.3523, 0.9658], ["In", 0.2146, 0.7049, 0.8774], ["Y", 0.9694, 0.0528, 0.8315], ["Y", 0.7957, 0.6368, 0.8804], ["O", 0.6707, 0.6877, 0.7405], ["In", 0.5938, 0.5757, 0.6999], ["O", 0.2299, 0.9119, 0.7144], ["Y", 0.649, 0.3999, 0.8196], ["Y", 0.9942, 0.7035, 0.8206], ["O", 0.7429, 0.4516, 0.9114], ["Y", 0.0224, 0.4508, 0.7655], ["O", 0.8002, 0.0824, 0.6732], ["O", 0.1488, 0.837, 0.6164], ["O", 0.4988, 0.3829, 0.6735], ["O", 0.8366, 0.6724, 0.965]]}, "definitions": "The barrier for holes is the channel's valence edge less the insulator's, and that for electrons is the insulator's conduction edge less the channel's. By our own rule, the glass's valence edge passes over one filled level for every 20 anions, which in oxides usually puts it 0.2 to 0.7 eV under the highest, and with nitrogen can put it further. Its conduction edge passes over up to as many empty levels that are spread over fewer than ten atoms.", "run_times": ["r²SCAN and HSE06 on the channel's crystal (8 atoms): 8 s on 16 vCPUs (Intel Xeon).", "melt, quench and vibrations of the glass with PET-MAD, 6 runs (105 atoms): 2,393 to 2,905 s each on 4 vCPUs (AMD EPYC).", "r²SCAN relaxation of the glass in the DFT code, 6 runs (105 atoms): 129 to 949 s each on 16 vCPUs (AMD EPYC, Intel Xeon).", "levels of the glass in the DFT code, once with HSE06 and twice with dielectric-dependent PBE0, 6 runs (105 atoms): 216 to 539 s each on 16 vCPUs (AMD EPYC, Intel Xeon).", "melt and quench of the insulator on the channel with PET-MAD, 10 runs (280 atoms): 913 to 1,660 s each on 16 vCPUs (AMD EPYC, Intel Xeon).", "r²SCAN relaxation of the stack in the DFT code, 10 runs (376 atoms): 301 to 794 s each on 16 vCPUs (Intel Xeon)."]}